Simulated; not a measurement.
{"series": "Binding of L, with a charge of −2, to give Ga(III) with 1 × L, at a net charge of +1", "what_changes": "the ligand L", "about": "These values are gathered from the members' own records, and the series may have further members that aren't given here. A pair of members is compared in the methods that have both. The methods disagree on it if two put it in opposite orders, each by more than any stated margin, and it's otherwise too close to tell if one is within that margin. Signs are counted likewise. A percentage is null where the mean size is within the margin. Agreement between methods doesn't show that they're right.", "quantities": [{"quantity": "log₁₀ K of binding, with 12 outer waters", "methods_and_checks": ["Single points in def2-TZVPD and SMD water, with any CCSD(T) in a local approximation (DLPNO) and near its basis limit, on B3LYP-D4's structures and vibrations of the lowest forms that a learned potential proposed, at 25 °C. Any CCSD(T) has ωB97M-V's outer waters. All methods share their arrangements, which scatter by about 6 kJ/mol a solute, so small differences between members may be chance. Against 553 binding constants that were measured, or follow from measured constants, ωB97M-V's values with 12 outer waters were 2.5 powers of ten off on average (50% of their mean size), with a mean error of +1.8. The other methods' average misses were: PBE0-D3(BJ) 3.3, r²SCAN-D4 2.9, CCSD(T) 2.5 (on 131). Between like-charged cases that differ only in the ion or the ligand, the 2741 changes were off by 67% of their measured mean size, and 92% of the 1754 of a power of ten or more had the right sign. Within one oxidation state, the 2708 changes were off by 67% of their measured mean size, and 92% of the 1736 of a power of ten or more had the right sign. The check of ωB97M-V, whose marks were 2 powers of ten, 50% and 85%, was missed."], "members": [{"member": "1-hydroxyethane-1,1-diphosphonate, as C₂H₆O₇P₂²⁻", "note": "[Ga(H₂O)₆]³⁺ + C₂H₆O₇P₂²⁻ ⇌ [Ga(C₂H₆O₇P₂)(H₂O)₄]⁺ + 2 H₂O.", "ωB97M-V": 7.7, "PBE0-D3(BJ)": 9.7, "r²SCAN-D4": 8.1}, {"member": "L-aspartate, as C₄H₅NO₄²⁻", "note": "[Ga(H₂O)₆]³⁺ + C₄H₅NO₄²⁻ ⇌ [Ga(C₄H₅NO₄)(H₂O)₃]⁺ + 3 H₂O.", "ωB97M-V": 14.9, "PBE0-D3(BJ)": 17.1, "r²SCAN-D4": 15.0, "CCSD(T)": 18.3}, {"member": "L-cysteinate, as C₃H₅NO₂S²⁻", "note": "[Ga(H₂O)₆]³⁺ + C₃H₅NO₂S²⁻ ⇌ [Ga(C₃H₅NO₂S)(H₂O)₃]⁺ + 3 H₂O.", "ωB97M-V": 16.1, "PBE0-D3(BJ)": 17.5, "r²SCAN-D4": 14.9, "CCSD(T)": 19.4}, {"member": "L-glutamate, as C₅H₇NO₄²⁻", "note": "[Ga(H₂O)₆]³⁺ + C₅H₇NO₄²⁻ ⇌ [Ga(C₅H₇NO₄)(H₂O)₃]⁺ + 3 H₂O.", "ωB97M-V": 10.8, "PBE0-D3(BJ)": 12.9, "r²SCAN-D4": 10.9}, {"member": "L-malate, as C₄H₄O₅²⁻", "note": "[Ga(H₂O)₆]³⁺ + C₄H₄O₅²⁻ ⇌ [Ga(C₄H₄O₅)(H₂O)₃]⁺ + 3 H₂O.", "ωB97M-V": 8.3, "PBE0-D3(BJ)": 9.9, "r²SCAN-D4": 8.7, "CCSD(T)": 11.4}, {"member": "L-tartrate, as C₄H₄O₆²⁻", "note": "[Ga(H₂O)₆]³⁺ + C₄H₄O₆²⁻ ⇌ [Ga(C₄H₄O₆)(H₂O)₄]⁺ + 2 H₂O.", "ωB97M-V": 5.8, "PBE0-D3(BJ)": 8.2, "r²SCAN-D4": 6.8}, {"member": "carbonate, as CO₃²⁻", "note": "[Ga(H₂O)₆]³⁺ + CO₃²⁻ ⇌ [Ga(HCO₃)(OH)(H₂O)₄]⁺ + H₂O.", "ωB97M-V": 10.4, "PBE0-D3(BJ)": 11.2, "r²SCAN-D4": 10.7, "CCSD(T)": 12.9}, {"member": "catecholate, as C₆H₄O₂²⁻", "note": "[Ga(H₂O)₆]³⁺ + C₆H₄O₂²⁻ ⇌ [Ga(C₆H₄O₂)(H₂O)₄]⁺ + 2 H₂O.", "ωB97M-V": 22.2, "PBE0-D3(BJ)": 21.6, "r²SCAN-D4": 20.0, "CCSD(T)": 24.1}, {"member": "dipicolinate, as C₇H₃NO₄²⁻", "note": "[Ga(H₂O)₆]³⁺ + C₇H₃NO₄²⁻ ⇌ [Ga(C₇H₃NO₄)(H₂O)₃]⁺ + 3 H₂O. Its record lists a doubt.", "ωB97M-V": 13.5, "PBE0-D3(BJ)": 16.8, "r²SCAN-D4": 14.7}, {"member": "iminodiacetate, as C₄H₅NO₄²⁻", "note": "[Ga(H₂O)₆]³⁺ + C₄H₅NO₄²⁻ ⇌ [Ga(C₄H₅NO₄)(H₂O)₃]⁺ + 3 H₂O. Its record lists a doubt.", "ωB97M-V": 17.9, "PBE0-D3(BJ)": 20.1, "r²SCAN-D4": 18.3, "CCSD(T)": 21.9}, {"member": "maleate, as C₄H₂O₄²⁻", "note": "[Ga(H₂O)₆]³⁺ + C₄H₂O₄²⁻ ⇌ [Ga(C₄H₂O₄)(H₂O)₄]⁺ + 2 H₂O.", "ωB97M-V": 8.2, "PBE0-D3(BJ)": 9.4, "r²SCAN-D4": 8.1, "CCSD(T)": 10.7}, {"member": "malonate, as C₃H₂O₄²⁻", "note": "[Ga(H₂O)₆]³⁺ + C₃H₂O₄²⁻ ⇌ [Ga(C₃H₂O₄)(H₂O)₄]⁺ + 2 H₂O.", "ωB97M-V": 10.8, "PBE0-D3(BJ)": 12.6, "r²SCAN-D4": 11.6, "CCSD(T)": 13.9}, {"member": "oxalate, as C₂O₄²⁻", "note": "[Ga(H₂O)₆]³⁺ + C₂O₄²⁻ ⇌ [Ga(C₂O₄)(H₂O)₄]⁺ + 2 H₂O.", "ωB97M-V": 11.5, "PBE0-D3(BJ)": 13.2, "r²SCAN-D4": 11.9, "CCSD(T)": 15.0}, {"member": "phosphate, as HPO₄²⁻", "note": "[Ga(H₂O)₆]³⁺ + HPO₄²⁻ ⇌ [Ga(H₂PO₄)(OH)(H₂O)₄]⁺ + H₂O.", "ωB97M-V": 2.9, "PBE0-D3(BJ)": 3.4, "r²SCAN-D4": 2.7, "CCSD(T)": 5.1}, {"member": "phthalate, as C₈H₄O₄²⁻", "note": "[Ga(H₂O)₆]³⁺ + C₈H₄O₄²⁻ ⇌ [Ga(C₈H₄O₄)(H₂O)₄]⁺ + 2 H₂O.", "ωB97M-V": 3.8, "PBE0-D3(BJ)": 4.2, "r²SCAN-D4": 3.1}, {"member": "pyrophosphate, as H₂P₂O₇²⁻", "note": "[Ga(H₂O)₆]³⁺ + H₂P₂O₇²⁻ ⇌ [Ga(H₂P₂O₇)(H₂O)₄]⁺ + 2 H₂O.", "ωB97M-V": 5.3, "PBE0-D3(BJ)": 6.7, "r²SCAN-D4": 5.0, "CCSD(T)": 6.7}, {"member": "salicylate, as C₇H₄O₃²⁻", "note": "[Ga(H₂O)₆]³⁺ + C₇H₄O₃²⁻ ⇌ [Ga(C₇H₄O₃)(H₂O)₄]⁺ + 2 H₂O.", "ωB97M-V": 17.5, "PBE0-D3(BJ)": 17.7, "r²SCAN-D4": 17.0}, {"member": "succinate, as C₄H₄O₄²⁻", "note": "[Ga(H₂O)₆]³⁺ + C₄H₄O₄²⁻ ⇌ [Ga(C₄H₄O₄)(H₂O)₅]⁺ + H₂O.", "ωB97M-V": 7.5, "PBE0-D3(BJ)": 9.0, "r²SCAN-D4": 7.9}, {"member": "sulfite, as SO₃²⁻", "note": "[Ga(H₂O)₆]³⁺ + SO₃²⁻ ⇌ [Ga(SO₃)(H₂O)₅]⁺ + H₂O.", "ωB97M-V": 9.3, "PBE0-D3(BJ)": 10.6, "r²SCAN-D4": 9.0, "CCSD(T)": 10.4}, {"member": "thioglycolate, as C₂H₂O₂S²⁻", "note": "[Ga(H₂O)₆]³⁺ + C₂H₂O₂S²⁻ ⇌ [Ga(C₂H₂O₂S)(H₂O)₄]⁺ + 2 H₂O.", "ωB97M-V": 14.4, "PBE0-D3(BJ)": 15.8, "r²SCAN-D4": 14.2, "CCSD(T)": 17.5}, {"member": "thiosulfate, as S₂O₃²⁻", "note": "[Ga(H₂O)₆]³⁺ + S₂O₃²⁻ ⇌ [Ga(S₂O₃)(H₂O)₅]⁺ + H₂O.", "ωB97M-V": -0.4, "PBE0-D3(BJ)": 2.3, "r²SCAN-D4": 1.0, "CCSD(T)": 1.9}], "agreement": {"margin": 0.5, "all methods": {"on_each_member's_sign": {"agree": 20, "disagree": 0, "too_close_to_tell": 1}, "on_each_pair's_order": {"agree": 189, "disagree": 2, "too_close_to_tell": 19}}, "PBE0-D3(BJ) against ωB97M-V": {"on_each_member's_sign": {"agree": 20, "disagree": 0, "too_close_to_tell": 1}, "on_each_pair's_order": {"agree": 194, "disagree": 1, "too_close_to_tell": 15}, "mean_difference": 1.5, "mean_absolute_difference_as_percent_of_the_mean_size": 14.9, "mean_absolute_difference_in_changes_between_members_as_percent_of_their_mean_size": 15.9}, "r²SCAN-D4 against ωB97M-V": {"on_each_member's_sign": {"agree": 20, "disagree": 0, "too_close_to_tell": 1}, "on_each_pair's_order": {"agree": 193, "disagree": 0, "too_close_to_tell": 17}, "mean_difference": 0.0571, "mean_absolute_difference_as_percent_of_the_mean_size": 5.7, "mean_absolute_difference_in_changes_between_members_as_percent_of_their_mean_size": 13.8}, "CCSD(T) against ωB97M-V": {"on_each_member's_sign": {"agree": 13, "disagree": 0, "too_close_to_tell": 1}, "on_each_pair's_order": {"agree": 86, "disagree": 1, "too_close_to_tell": 4}, "mean_difference": 2.67, "mean_absolute_difference_as_percent_of_the_mean_size": 24.5, "mean_absolute_difference_in_changes_between_members_as_percent_of_their_mean_size": 13.8}}}, {"quantity": "log₁₀ K of binding, with no outer waters", "methods_and_checks": ["Single points in def2-TZVPD and SMD water, with any CCSD(T) in a local approximation (DLPNO) and near its basis limit, on B3LYP-D4's structures and vibrations of the lowest forms that a learned potential proposed, at 25 °C. Each species' form was chosen by ωB97M-V, allowing for outer waters, and so needn't be its lowest without them, or in another method. Against 553 binding constants that were measured, or follow from measured constants, ωB97M-V's values with no outer waters were 9.3 powers of ten off on average (185% of their mean size), with a mean error of +9.3. The other methods' average misses were: PBE0-D3(BJ) 10.0, r²SCAN-D4 10.1, LC-ωPBE-D3(BJ) 10.4, CCSD(T) 9.1 (on 188). Between like-charged cases that differ only in the ion or the ligand, the 2741 changes were off by 121% of their measured mean size, and 93% of the 1754 of a power of ten or more had the right sign. Within one oxidation state, the 2708 changes were off by 120% of their measured mean size, and 93% of the 1736 of a power of ten or more had the right sign. The check of ωB97M-V, whose marks were 2 powers of ten, 50% and 85%, was missed."], "members": [{"member": "1-hydroxyethane-1,1-diphosphonate, as C₂H₆O₇P₂²⁻", "note": "[Ga(H₂O)₆]³⁺ + C₂H₆O₇P₂²⁻ ⇌ [Ga(C₂H₆O₇P₂)(H₂O)₄]⁺ + 2 H₂O.", "ωB97M-V": 24.7, "PBE0-D3(BJ)": 26.0, "r²SCAN-D4": 25.1, "LC-ωPBE-D3(BJ)": 25.8}, {"member": "L-aspartate, as C₄H₅NO₄²⁻", "note": "[Ga(H₂O)₆]³⁺ + C₄H₅NO₄²⁻ ⇌ [Ga(C₄H₅NO₄)(H₂O)₃]⁺ + 3 H₂O.", "ωB97M-V": 33.8, "PBE0-D3(BJ)": 34.8, "r²SCAN-D4": 33.7, "LC-ωPBE-D3(BJ)": 35.8, "CCSD(T)": 37.2}, {"member": "L-cysteinate, as C₃H₅NO₂S²⁻", "note": "[Ga(H₂O)₆]³⁺ + C₃H₅NO₂S²⁻ ⇌ [Ga(C₃H₅NO₂S)(H₂O)₃]⁺ + 3 H₂O.", "ωB97M-V": 41.2, "PBE0-D3(BJ)": 43.4, "r²SCAN-D4": 41.2, "LC-ωPBE-D3(BJ)": 44.8, "CCSD(T)": 44.5}, {"member": "L-glutamate, as C₅H₇NO₄²⁻", "note": "[Ga(H₂O)₆]³⁺ + C₅H₇NO₄²⁻ ⇌ [Ga(C₅H₇NO₄)(H₂O)₃]⁺ + 3 H₂O.", "ωB97M-V": 31.6, "PBE0-D3(BJ)": 32.9, "r²SCAN-D4": 31.4, "LC-ωPBE-D3(BJ)": 33.7}, {"member": "L-malate, as C₄H₄O₅²⁻", "note": "[Ga(H₂O)₆]³⁺ + C₄H₄O₅²⁻ ⇌ [Ga(C₄H₄O₅)(H₂O)₃]⁺ + 3 H₂O.", "ωB97M-V": 24.2, "PBE0-D3(BJ)": 24.2, "r²SCAN-D4": 23.7, "LC-ωPBE-D3(BJ)": 25.2, "CCSD(T)": 27.3}, {"member": "L-tartrate, as C₄H₄O₆²⁻", "note": "[Ga(H₂O)₆]³⁺ + C₄H₄O₆²⁻ ⇌ [Ga(C₄H₄O₆)(H₂O)₄]⁺ + 2 H₂O.", "ωB97M-V": 20.1, "PBE0-D3(BJ)": 20.1, "r²SCAN-D4": 19.8, "LC-ωPBE-D3(BJ)": 20.3}, {"member": "carbonate, as CO₃²⁻", "note": "[Ga(H₂O)₆]³⁺ + CO₃²⁻ ⇌ [Ga(HCO₃)(OH)(H₂O)₄]⁺ + H₂O.", "ωB97M-V": 30.6, "PBE0-D3(BJ)": 31.0, "r²SCAN-D4": 32.0, "LC-ωPBE-D3(BJ)": 29.9, "CCSD(T)": 33.0}, {"member": "catecholate, as C₆H₄O₂²⁻", "note": "[Ga(H₂O)₆]³⁺ + C₆H₄O₂²⁻ ⇌ [Ga(C₆H₄O₂)(H₂O)₄]⁺ + 2 H₂O.", "ωB97M-V": 43.7, "PBE0-D3(BJ)": 43.1, "r²SCAN-D4": 42.5, "LC-ωPBE-D3(BJ)": 44.4, "CCSD(T)": 45.7}, {"member": "dipicolinate, as C₇H₃NO₄²⁻", "note": "[Ga(H₂O)₆]³⁺ + C₇H₃NO₄²⁻ ⇌ [Ga(C₇H₃NO₄)(H₂O)₃]⁺ + 3 H₂O. Its record lists a doubt.", "ωB97M-V": 29.9, "PBE0-D3(BJ)": 31.0, "r²SCAN-D4": 30.1, "LC-ωPBE-D3(BJ)": 31.8}, {"member": "iminodiacetate, as C₄H₅NO₄²⁻", "note": "[Ga(H₂O)₆]³⁺ + C₄H₅NO₄²⁻ ⇌ [Ga(C₄H₅NO₄)(H₂O)₃]⁺ + 3 H₂O. Its record lists a doubt.", "ωB97M-V": 34.1, "PBE0-D3(BJ)": 35.0, "r²SCAN-D4": 33.8, "LC-ωPBE-D3(BJ)": 36.1, "CCSD(T)": 38.1}, {"member": "maleate, as C₄H₂O₄²⁻", "note": "[Ga(H₂O)₆]³⁺ + C₄H₂O₄²⁻ ⇌ [Ga(C₄H₂O₄)(H₂O)₄]⁺ + 2 H₂O.", "ωB97M-V": 21.5, "PBE0-D3(BJ)": 21.7, "r²SCAN-D4": 21.4, "LC-ωPBE-D3(BJ)": 21.8, "CCSD(T)": 24.0}, {"member": "malonate, as C₃H₂O₄²⁻", "note": "[Ga(H₂O)₆]³⁺ + C₃H₂O₄²⁻ ⇌ [Ga(C₃H₂O₄)(H₂O)₄]⁺ + 2 H₂O.", "ωB97M-V": 24.9, "PBE0-D3(BJ)": 25.2, "r²SCAN-D4": 25.1, "LC-ωPBE-D3(BJ)": 25.3, "CCSD(T)": 28.0}, {"member": "oxalate, as C₂O₄²⁻", "note": "[Ga(H₂O)₆]³⁺ + C₂O₄²⁻ ⇌ [Ga(C₂O₄)(H₂O)₄]⁺ + 2 H₂O.", "ωB97M-V": 24.5, "PBE0-D3(BJ)": 24.3, "r²SCAN-D4": 24.3, "LC-ωPBE-D3(BJ)": 24.7, "CCSD(T)": 28.0}, {"member": "phosphate, as HPO₄²⁻", "note": "[Ga(H₂O)₆]³⁺ + HPO₄²⁻ ⇌ [Ga(H₂PO₄)(OH)(H₂O)₄]⁺ + H₂O.", "ωB97M-V": 24.4, "PBE0-D3(BJ)": 25.2, "r²SCAN-D4": 25.2, "LC-ωPBE-D3(BJ)": 24.4, "CCSD(T)": 26.5}, {"member": "phthalate, as C₈H₄O₄²⁻", "note": "[Ga(H₂O)₆]³⁺ + C₈H₄O₄²⁻ ⇌ [Ga(C₈H₄O₄)(H₂O)₄]⁺ + 2 H₂O.", "ωB97M-V": 21.1, "PBE0-D3(BJ)": 21.4, "r²SCAN-D4": 20.8, "LC-ωPBE-D3(BJ)": 21.8}, {"member": "pyrophosphate, as H₂P₂O₇²⁻", "note": "[Ga(H₂O)₆]³⁺ + H₂P₂O₇²⁻ ⇌ [Ga(H₂P₂O₇)(H₂O)₄]⁺ + 2 H₂O.", "ωB97M-V": 20.6, "PBE0-D3(BJ)": 21.3, "r²SCAN-D4": 20.7, "LC-ωPBE-D3(BJ)": 21.5, "CCSD(T)": 22.1}, {"member": "salicylate, as C₇H₄O₃²⁻", "note": "[Ga(H₂O)₆]³⁺ + C₇H₄O₃²⁻ ⇌ [Ga(C₇H₄O₃)(H₂O)₄]⁺ + 2 H₂O.", "ωB97M-V": 34.5, "PBE0-D3(BJ)": 34.7, "r²SCAN-D4": 34.5, "LC-ωPBE-D3(BJ)": 34.9}, {"member": "succinate, as C₄H₄O₄²⁻", "note": "[Ga(H₂O)₆]³⁺ + C₄H₄O₄²⁻ ⇌ [Ga(C₄H₄O₄)(H₂O)₅]⁺ + H₂O.", "ωB97M-V": 22.2, "PBE0-D3(BJ)": 23.3, "r²SCAN-D4": 24.0, "LC-ωPBE-D3(BJ)": 22.0}, {"member": "sulfite, as SO₃²⁻", "note": "[Ga(H₂O)₆]³⁺ + SO₃²⁻ ⇌ [Ga(SO₃)(H₂O)₅]⁺ + H₂O.", "ωB97M-V": 26.9, "PBE0-D3(BJ)": 28.2, "r²SCAN-D4": 28.8, "LC-ωPBE-D3(BJ)": 27.1, "CCSD(T)": 28.0}, {"member": "thioglycolate, as C₂H₂O₂S²⁻", "note": "[Ga(H₂O)₆]³⁺ + C₂H₂O₂S²⁻ ⇌ [Ga(C₂H₂O₂S)(H₂O)₄]⁺ + 2 H₂O.", "ωB97M-V": 36.1, "PBE0-D3(BJ)": 37.7, "r²SCAN-D4": 36.6, "LC-ωPBE-D3(BJ)": 38.2, "CCSD(T)": 39.1}, {"member": "thiosulfate, as S₂O₃²⁻", "note": "[Ga(H₂O)₆]³⁺ + S₂O₃²⁻ ⇌ [Ga(S₂O₃)(H₂O)₅]⁺ + H₂O.", "ωB97M-V": 15.9, "PBE0-D3(BJ)": 18.7, "r²SCAN-D4": 18.2, "LC-ωPBE-D3(BJ)": 17.4, "CCSD(T)": 18.1}], "agreement": {"margin": 0.5, "all methods": {"on_each_member's_sign": {"agree": 21, "disagree": 0}, "on_each_pair's_order": {"agree": 183, "disagree": 6, "too_close_to_tell": 21}}, "PBE0-D3(BJ) against ωB97M-V": {"on_each_member's_sign": {"agree": 21, "disagree": 0}, "on_each_pair's_order": {"agree": 192, "disagree": 0, "too_close_to_tell": 18}, "mean_difference": 0.795, "mean_absolute_difference_as_percent_of_the_mean_size": 3.1, "mean_absolute_difference_in_changes_between_members_as_percent_of_their_mean_size": 11.0}, "r²SCAN-D4 against ωB97M-V": {"on_each_member's_sign": {"agree": 21, "disagree": 0}, "on_each_pair's_order": {"agree": 193, "disagree": 1, "too_close_to_tell": 16}, "mean_difference": 0.305, "mean_absolute_difference_as_percent_of_the_mean_size": 2.2, "mean_absolute_difference_in_changes_between_members_as_percent_of_their_mean_size": 11.3}, "LC-ωPBE-D3(BJ) against ωB97M-V": {"on_each_member's_sign": {"agree": 21, "disagree": 0}, "on_each_pair's_order": {"agree": 188, "disagree": 2, "too_close_to_tell": 20}, "mean_difference": 0.971, "mean_absolute_difference_as_percent_of_the_mean_size": 3.8, "mean_absolute_difference_in_changes_between_members_as_percent_of_their_mean_size": 13.7}, "CCSD(T) against ωB97M-V": {"on_each_member's_sign": {"agree": 14, "disagree": 0}, "on_each_pair's_order": {"agree": 83, "disagree": 0, "too_close_to_tell": 8}, "mean_difference": 2.66, "mean_absolute_difference_as_percent_of_the_mean_size": 9.2, "mean_absolute_difference_in_changes_between_members_as_percent_of_their_mean_size": 10.3}}}, {"quantity": "the product's shortest bond from the centre to that ligand, in Å", "methods_and_checks": ["B3LYP-D4 in C-PCM water, with no outer waters. Each species' form was chosen by ωB97M-V, allowing for outer waters, and so needn't be its lowest without them, or in another method."], "members": [{"member": "1-hydroxyethane-1,1-diphosphonate, as C₂H₆O₇P₂²⁻", "note": "In [Ga(C₂H₆O₇P₂)(H₂O)₄]⁺.", "B3LYP-D4": 1.951}, {"member": "L-aspartate, as C₄H₅NO₄²⁻", "note": "In [Ga(C₄H₅NO₄)(H₂O)₃]⁺.", "B3LYP-D4": 1.945}, {"member": "L-cysteinate, as C₃H₅NO₂S²⁻", "note": "In [Ga(C₃H₅NO₂S)(H₂O)₃]⁺.", "B3LYP-D4": 2.013}, {"member": "L-glutamate, as C₅H₇NO₄²⁻", "note": "In [Ga(C₅H₇NO₄)(H₂O)₃]⁺.", "B3LYP-D4": 1.93}, {"member": "L-malate, as C₄H₄O₅²⁻", "note": "In [Ga(C₄H₄O₅)(H₂O)₃]⁺.", "B3LYP-D4": 1.931}, {"member": "L-tartrate, as C₄H₄O₆²⁻", "note": "In [Ga(C₄H₄O₆)(H₂O)₄]⁺.", "B3LYP-D4": 1.882}, {"member": "carbonate, as CO₃²⁻", "note": "In [Ga(HCO₃)(OH)(H₂O)₄]⁺.", "B3LYP-D4": 1.977}, {"member": "catecholate, as C₆H₄O₂²⁻", "note": "In [Ga(C₆H₄O₂)(H₂O)₄]⁺.", "B3LYP-D4": 1.907}, {"member": "dipicolinate, as C₇H₃NO₄²⁻", "note": "In [Ga(C₇H₃NO₄)(H₂O)₃]⁺.", "B3LYP-D4": 1.979}, {"member": "iminodiacetate, as C₄H₅NO₄²⁻", "note": "In [Ga(C₄H₅NO₄)(H₂O)₃]⁺.", "B3LYP-D4": 1.945}, {"member": "maleate, as C₄H₂O₄²⁻", "note": "In [Ga(C₄H₂O₄)(H₂O)₄]⁺.", "B3LYP-D4": 1.909}, {"member": "malonate, as C₃H₂O₄²⁻", "note": "In [Ga(C₃H₂O₄)(H₂O)₄]⁺.", "B3LYP-D4": 1.914}, {"member": "oxalate, as C₂O₄²⁻", "note": "In [Ga(C₂O₄)(H₂O)₄]⁺.", "B3LYP-D4": 1.943}, {"member": "phosphate, as HPO₄²⁻", "note": "In [Ga(H₂PO₄)(OH)(H₂O)₄]⁺.", "B3LYP-D4": 1.938}, {"member": "phthalate, as C₈H₄O₄²⁻", "note": "In [Ga(C₈H₄O₄)(H₂O)₄]⁺.", "B3LYP-D4": 1.912}, {"member": "pyrophosphate, as H₂P₂O₇²⁻", "note": "In [Ga(H₂P₂O₇)(H₂O)₄]⁺.", "B3LYP-D4": 1.929}, {"member": "salicylate, as C₇H₄O₃²⁻", "note": "In [Ga(C₇H₄O₃)(H₂O)₄]⁺.", "B3LYP-D4": 1.877}, {"member": "succinate, as C₄H₄O₄²⁻", "note": "In [Ga(C₄H₄O₄)(H₂O)₅]⁺.", "B3LYP-D4": 1.936}, {"member": "sulfite, as SO₃²⁻", "note": "In [Ga(SO₃)(H₂O)₅]⁺.", "B3LYP-D4": 1.915}, {"member": "thioglycolate, as C₂H₂O₂S²⁻", "note": "In [Ga(C₂H₂O₂S)(H₂O)₄]⁺.", "B3LYP-D4": 1.955}, {"member": "thiosulfate, as S₂O₃²⁻", "note": "In [Ga(S₂O₃)(H₂O)₅]⁺.", "B3LYP-D4": 2.335}]}]}